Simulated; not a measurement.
{"formula": "Nb14IrPd", "space_group": "Cmmm", "property": "orbital make-up of the electronic states", "method": {"name": "r²SCAN, with Löwdin's projections of the states", "program": "our DFT code", "known_error": "In our tests on 61 crystals, our DFT code and VASP agreed within 0.05 eV on a centre and 1 point on a share nine times in ten, but another choice of orbitals often changes a share by 10 to 60% of itself, and typically moves a centre by 0.1 eV, or by 0.3 for an early metal's d and 0.7 for a metal's p."}, "notes": ["Our DFT code projects the states on free atoms' orbitals, made orthogonal by Löwdin's method, and our own script averages over energy, so counts and shares are approximate.", "A shell's centre is the mean energy of the middle 80% of its filled states, over all its element's atoms, and its marks are the means around their 10% and 90% points. Its count includes its share of the bonds, so a formally empty shell has one too.", "Energies are from the Fermi level, and states are counted down to −12 eV, or −17 for Nb 4d. A shell may have gaps between its marks, so its centre is a mean and needn't be a level. Weight in a distant band can pull a mark far out, and the centre too.", "Densities of states are of both spins, and are converged to about 5%, except beside narrow peaks and in dips. Those at the Fermi level are averaged over about 0.1 eV, so beside a steep edge they take in its tail.", "The rest of the states lies in shells that aren't named, such as most elements' outer s, or in no orbital, as between the atoms. Most metals' empty p shells aren't projected on, so their neighbours' counts and shares take in part of that weight.", "These states are calculated without spin–orbit coupling, which would split Ir 5d."], "structure": {"cell": {"a": 6.616, "b": 9.287, "c": 9.108}, "sites": [["Nb", "2a", 0, 0, 0], ["Nb", "2b", 0.5, 0, 0], ["Nb", "4e", 0.25, 0.25, 0], ["Nb", "4f", 0.25, 0.25, 0.5], ["Nb", "8n", 0, 0.249, 0.2554], ["Nb", "8o", 0.2543, 0, 0.2552], ["Ir", "2c", 0.5, 0, 0.5], ["Pd", "2d", 0, 0, 0.5]], "relaxed_in": "r²SCAN", "starting_structure": "a calculated one from the Alexandria database"}, "values": {"filled_shells": {"Nb 4d": {"electrons_per_atom": 4.2, "centre_eV": -1.85, "lower_mark_eV": -3.9, "upper_mark_eV": -0.4}, "Ir 5d": {"electrons_per_atom": 7.8, "centre_eV": -3.55, "lower_mark_eV": -4.6, "upper_mark_eV": -1.5}, "Pd 4d": {"electrons_per_atom": 9.1, "centre_eV": -4.06, "lower_mark_eV": -4.8, "upper_mark_eV": -2.0}}, "states_at_the_fermi_level_per_eV_per_atom": 0.91, "mean_states_per_eV_per_atom_in_ranges_from_the_fermi_level": {"−1.5 to 0 eV": 1.23, "−0.3 to 0 eV": 0.99, "0 to 0.3 eV": 0.83, "0 to 1.5 eV": 0.75}, "shares_at_the_fermi_level_percent": {"Nb 4d": 81, "Pd 4d": 3, "Ir 5d": 3, "the rest": 14}, "states_at_the_fermi_level_per_eV_per_atom_of_its_element": {"Nb 4d": 0.84, "Ir 5d": 0.38, "Pd 4d": 0.41}}, "ground_state": {"method": "r²SCAN", "program": "our DFT code", "energy_above_hull_meV_per_atom": 36, "magnetic_order": "none"}, "notes_on_the_results": {"notes": ["Within 1.5 eV of the Fermi level the density of states, per eV and atom and averaged over about 0.1 eV, is highest (1.45) at −0.50 eV. Within 1.5 eV of the Fermi level it is lowest (0.63) at +1.25 eV."]}, "run_times": {"this_property": ["Our DFT code, r²SCAN single point with density of states (16 atoms, 196 k-points, 1,152-point k-mesh for the density of states): 1.7 min on 16 vCPUs (Intel Xeon)."]}}